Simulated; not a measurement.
{"formula": "Mg2V2O7", "space_group": "P2_1/c", "property": "point defect", "of": {"defect": "Mo on V's site", "site": ["V", "4e", 0.3595, 0.7419, 0.0308]}, "method": {"name": "DD-RSH-CAM supercell at one k-point, with the atoms held where r²SCAN left them after a search in PBEsol, and corrected for its size", "program": "VASP 6.6.1, with our DFT code for the band gap and the permittivities, and pydefect 0.10.1 for the correction", "known_error": "Seventeen donors' levels were 0.19 eV from measured ones on average, but the six deeper than 0.1 eV were 0.4 off and the worst 1.7."}, "notes": ["Charges from +1 to −1 were calculated, in a supercell of 88 atoms whose images lie 10.5 Å apart. There, at one mean-value k-point, away from Γ, VASP relaxed eleven defect structures with PBEsol, and then, with r²SCAN, the best at each charge that the defect held. A relaxation stops, often at its first step in the second functional, once it is predicted to gain under 4 meV more in the first or 8 meV in the second, and that gain is counted. One that runs out of steps may have up to 50 meV left. The size correction (after Kumagai and Oba) uses a static permittivity of 7.2 to 9.2 by axis. Of two sites it is on the one that is lowest at a charge of +1, by 0.07 eV in PBEsol. Its other charges were started only there, and on another site its levels may differ.", "Only the nearest neighbours are listed, so longer bonds may be left out.", "The remaining notes are on the crystal's structure and ground state.", "In our tests on thirteen oxides of pentavalent V, the gap in r²SCAN was from 13% narrower than the measured one to 30% wider, and more often wider."], "caution": "Some of these results are doubtful; see the notes after them.", "structure": {"cell": {"a": 6.602, "b": 8.388, "c": 9.457, "beta": 100.71}, "sites": [["Mg", "4e", 0.1469, 0.1215, 0.4637], ["Mg", "4e", 0.3077, 0.1105, 0.1811], ["V", "4e", 0.1931, 0.02, 0.8143], ["V", "4e", 0.3595, 0.7419, 0.0308], ["O", "4e", 0.0288, 0.0781, 0.2472], ["O", "4e", 0.149, 0.6216, 0.9956], ["O", "4e", 0.1718, 0.1309, 0.9598], ["O", "4e", 0.2519, 0.1406, 0.6845], ["O", "4e", 0.3226, 0.6278, 0.652], ["O", "4e", 0.3917, 0.6297, 0.3767], ["O", "4e", 0.4295, 0.1307, 0.399]], "relaxed_in": "r²SCAN", "starting_structure": "a measured one from the Crystallography Open Database"}, "values": {"host_band_gap_eV": 6.67, "stable_charges": [1, 0], "further_charges_may_be_stable": true, "transition_levels": [{"charges": "+1/0", "above_valence_band_eV": 4.69, "below_conduction_band_eV": 1.98}]}, "ground_state": {"method": "r²SCAN", "program": "our DFT code", "energy_above_hull_meV_per_atom": 0, "magnetic_order": "none"}, "notes_on_the_results": {"notes": ["VASP then ran DD-RSH-CAM on three of the defect's structures and on the perfect cell, with the atoms held. Those are the states that were stable in r²SCAN or might become so, with any other spin that lay lowest in PBEsol but that neither of the two could hold, and the hybrid hasn't tested any other charge. The valence-band top is the perfect cell's highest level, moved by r²SCAN's step from its k-point to the true top, and the gap of 6.7 eV is DD-RSH-CAM's by our DFT code. DD-RSH-CAM's share of exact exchange falls from 100% at short range to 28% at long range, which is the inverse of the crystal's electronic permittivity, and is half way between at 0.3 Å. Where a band edge is made of d levels whose shell isn't full, DD-RSH-CAM's gap can be far too wide: by 1 to 3 eV in the monoxides from MnO to NiO (Liu et al., 2020, J. Phys.: Condens. Matter 32, 015502). In our tests it is 0.7 eV too wide in TiO₂, whose shell is empty, and in LiCoO₂, whose cobalt has no moment, it is 6.5 eV where HSE06 gives 4.2.", "As the Fermi level rises through the gap, the defect's charge goes from +1 to 0. (+1/0) lies 4.69 eV above the valence-band top and 1.98 eV below the conduction-band bottom. No negative state was found to be stable in the gap (though the crossing (0/−1) lies only 0.22 eV inside the conduction band).", "Counting from the valence-band top, the study from r²SCAN's energies, in HSE06's gap of 4.8 eV, has (+1/0) at 3.63 eV. That puts (+1/0) 1.15 eV below HSE06's conduction-band bottom.", "At a charge of +1, it has 4 O at 1.70 to 1.87 Å, where V had 4 O at 1.64 to 1.86 Å. At a charge of 0, with one unpaired electron and 69% of the atoms' spin on one Mo, it has 4 O at 1.74 to 1.91 Å, where V had 4 O at 1.64 to 1.86 Å.", "At a charge of 0, DD-RSH-CAM leaves a force of 1.8 eV/Å, net of any in the perfect cell, on an atom, so that state might gain up to some tenths of an eV by relaxing.", "Where Mo has a partly filled d or f shell, its levels are less sure, since its structures and spins come from semilocal functionals, and a hybrid too can misplace such a shell. At a charge of −1 the extra electrons spread widely from each of the search's usual starting structures that settled in PBEsol, whose conduction band lies too low. A DX centre isn't ruled out."]}, "run_times": {"this_property": ["Our DFT code, r²SCAN DFPT permittivity and Born charges with their ground state (44 atoms, 24 k-points, further k-points of its own for the field's response): 33 s on 16 vCPUs (AMD EPYC).", "Our DFT code, RPA@r²SCAN dielectric matrix at one q-point with its ground state (44 atoms, 2 k-points, 2,147 empty bands, 100 eV screening cutoff): 2.6 min on 16 vCPUs (AMD EPYC).", "Our DFT code, DD-RSH-CAM single point (44 atoms, 12 k-points): 3.4 min on 16 vCPUs (AMD EPYC).", "Our DFT code, DD-RSH-CAM's screened stand-in single point with band energies (44 atoms, 12 k-points, bands at 3 k-points): 4.7 min on 16 vCPUs (AMD EPYC).", "Our DFT code, r²SCAN single point (44 atoms, 24 k-points): 8 s on 16 vCPUs (AMD EPYC).", "Our DFT code, HSE06 single point with band energies (44 atoms, 12 k-points, bands at 3 k-points): 3.8 min on 16 vCPUs (AMD EPYC).", "Our DFT code, r²SCAN single point with band energies (44 atoms, 36 k-points, bands at 4 k-points): 12 s on 16 vCPUs (AMD EPYC).", "Our DFT code, r²SCAN DFPT Γ-point phonons, permittivity and Born charges with their ground state (44 atoms, 24 k-points, further k-points of its own for the field's response): 3.5 min on 16 vCPUs (AMD EPYC).", "pydefect, finite-size charge corrections, 13 runs: 2 to 3 s each on 4 vCPUs, summing to 29 s.", "Its runs, timed or not, include those on the perfect crystal, and the semilocal search for the defect's structures."]}}